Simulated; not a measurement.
{"series": "RhCl(PF3)2* + Zn* → Rh(PF3)2* + ZnCl* on Rh(111)", "what_changes": "the layer that covers the face", "about": "These values are gathered from the members' own records, and the series may have further members that aren't given here. A pair of members is compared in the methods that have both. The methods disagree on it if two put it in opposite orders, each by more than any stated margin, and it's otherwise too close to tell if one is within that margin. Signs are counted likewise. A percentage is null where the mean size is within the margin. Agreement between methods doesn't show that they're right.", "quantities": [{"quantity": "the top above the reactants, in eV", "methods_and_checks": ["Plane-wave PAW DFT. rev-vdW-DF2 made the structures and vibrations, from starts that learned potentials proposed, and r²SCAN+rVV10, optB88-vdW and RPBE are single points on those structures. optB88-vdW is close kin to rev-vdW-DF2, so their agreement shows little. RPBE has no dispersion, so it binds large fragments too weakly, to the slab and to each other. A star marks what is adsorbed. Energies are electronic, with no zero-point energy unless they say so. PET-MAD ran with D3 dispersion. A covered cell keeps its whole layer, and no barrier to getting through that is counted. Against 15 barriers of small molecules on Ru, Rh, Ir and NiAl, derived from measurements (three are those of functionals that match molecular beams, one of them RPBE), the mean absolute error was 0.41 eV (46% of the mean size) in rev-vdW-DF2, 0.50 (55%) in r²SCAN+rVV10, 0.35 (39%) in optB88-vdW and 0.16 (18%) in RPBE. On average rev-vdW-DF2 put the 7 from the gas 0.56 eV (77%) too low, the 5 splittings on the surface 0.29 eV (31%) too low and the 3 recombinations 0.28 eV (22%) too high. In rev-vdW-DF2, 29 differences between them of over 0.2 eV (0.87 on average) were 58% off, and 86% had the right sign. So rev-vdW-DF2 missed our pass mark (0.2 eV and 25%, with differences under 50% off and 85% right in sign). RPBE met it. Trends between faces are barely tested. No measured case had a halogen, a precursor or a large ligand, or was on Mo or a silicide. That check is of clean faces. Among spectators only two values were checked, water's binding among O on Ru and CO's barrier to burning among O on Rh (with 0.44 of a layer, against the measured 0.5), and the mean absolute error was 0.18 eV (20% of the mean size) in rev-vdW-DF2, 0.33 (37%) in r²SCAN+rVV10, 0.18 (21%) in optB88-vdW and 0.27 (30%) in RPBE. These are too few for a pass."], "members": [{"member": "none", "rev-vdW-DF2": 0.07, "r²SCAN+rVV10": 0.19, "optB88-vdW": 0.03, "RPBE": -0.06}, {"member": "Zn*, 25 in the cell, or 15.9 a nm²", "note": "On the lowest proposed path DFT found no saddle, and its start relaxed straight to the products. Its own record lists doubts.", "rev-vdW-DF2": -0.15, "r²SCAN+rVV10": -0.16, "optB88-vdW": -0.15, "RPBE": -0.13}], "agreement": {"margin": 0.05, "all methods but RPBE": {"on_each_member's_sign": {"agree": 1, "disagree": 0, "too_close_to_tell": 1}, "on_each_pair's_order": {"agree": 1, "disagree": 0}}, "all methods": {"on_each_member's_sign": {"agree": 1, "disagree": 1}, "on_each_pair's_order": {"agree": 1, "disagree": 0}}, "r²SCAN+rVV10 against rev-vdW-DF2": {"on_each_member's_sign": {"agree": 2, "disagree": 0}, "on_each_pair's_order": {"agree": 1, "disagree": 0}, "mean_difference": 0.055, "mean_absolute_difference_as_percent_of_the_mean_size": 59.1, "mean_absolute_difference_in_changes_between_members_as_percent_of_their_mean_size": 59.1}, "optB88-vdW against rev-vdW-DF2": {"on_each_member's_sign": {"agree": 1, "disagree": 0, "too_close_to_tell": 1}, "on_each_pair's_order": {"agree": 1, "disagree": 0}, "mean_difference": -0.02, "mean_absolute_difference_as_percent_of_the_mean_size": 18.2, "mean_absolute_difference_in_changes_between_members_as_percent_of_their_mean_size": 18.2}, "RPBE against rev-vdW-DF2": {"on_each_member's_sign": {"agree": 1, "disagree": 1}, "on_each_pair's_order": {"agree": 1, "disagree": 0}, "mean_difference": -0.055, "mean_absolute_difference_as_percent_of_the_mean_size": 68.2, "mean_absolute_difference_in_changes_between_members_as_percent_of_their_mean_size": 68.2}}}]}